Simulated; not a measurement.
{"material": "amorphous Ta₀.₉Al₀.₁O₂.₄ on Ge", "family": "amorphous insulators on silicon, germanium and other cubic channels", "design": {"channel": "Ge", "host": "Ta", "guest": "Al", "share": 0.1, "nitrogen": 0}, "what": "one periodic stack of amorphous Ta₀.₉Al₀.₁O₂.₄ and Ge(001), with two interfaces", "formula": "Al4Ta32Ge88O102", "method": "A stack is periodic, with two abrupt interfaces on Ge(001), and has no native oxide, interlayer, hydrogen or fixed charge. The insulator has just enough extra anions to take the electrons of the faces' cut bonds. The insulator was melted and quenched between the faces by the learned potential PET-MAD, with every mass set to 25 u, under restraints that keep the channel whole, its back bonds free of anions, the anions apart and the film unpolarised. Then r²SCAN relaxed it for up to about eight steps at one k-point, with the channel's inner planes held, and lined up the two sides by the potentials at their atoms. The insulator's edges are medians over 6 cells of the glass alone, which PET-MAD quenched and r²SCAN relaxed. They are from PBE0 with 1/ε∞ of exact exchange, in one snapshot of PET-MAD's zero-point and 300 K vibrations. The channel's edges are HSE06's at r²SCAN's lattice, with the valence edge raised as spin–orbit coupling raises r²SCAN's. The code is our DFT code, but for the channel's lattice and spin–orbit shift and the glass's ε∞, which are VASP's.", "check_against_measurements": {"summary": "This method failed its check, against internal photoemission from one group on 12 channels and photoemission from seven groups on silicon. Between channels, a change in the insulator's conduction edge over the channel's valence edge was 0.68 eV off (root mean square), where 0.5 was allowed and predicting no change gives 0.70. A change of insulator was 0.69 eV off for electrons, against 0.64, and 0.87 for holes, against 0.92. Without silica, both were about twice as far off as predicting no change. Against internal photoemission, the conduction edges of insulators other than silica lay 0.5 eV too low on silicon, on average, and 0.5 eV too high on germanium. Barriers for holes were 0.7 eV too high on average, and Al₂O₃'s and HfO₂'s on silicon 0.9 to 2.3 eV too high. Nine of the alloy channels weren't compared, SiGe among them. The channel's gap, which the barrier for electrons subtracts, is unchecked, as are the density, the permittivity and the bonds.", "properties": {}}, "caveats": ["The potential feels no long-range field, and it sets where the ions near the interface end up, and so the interface's dipole. Melting eight pairs again in r²SCAN moved their mean barriers by up to 0.7 eV, and the standard errors leave that out.", "A stack has a gap if r²SCAN gives it over 0.3 eV at its one k-point. The others are averaged in, and the mean is unsound if they are the majority.", "By our own rule, a cell is partly crystallised if its cations' strongest Bragg peak is over half a perfect crystal's. Glassy ones have 0.15 to 0.4 of it, and some lie between.", "The hybrid's gaps of these glasses can miss those of real films by about 2 eV either way. Silica's is 9.9 eV against a measured 8.9 (Afanas'ev and Stesmans, 2000)."], "this_stack": {"electron_barrier_ev": 1.585, "hole_barrier_ev": 3.545, "r2scan_gap_at_one_k_point_ev": 0.115}, "mean_of_all_stacks": {"electron_barrier_ev": 1.615, "hole_barrier_ev": 3.513, "percent_with_a_gap": 90.0}, "partly_crystallised": false, "strongest_bragg_peak_of_the_cations": 0.216, "mean_atom_of_the_channel_faces": {"bonds_to_insulator_anions": 2.062, "bonds_to_insulator_cations": 0.0, "bonds_along_the_face": 0.0, "share_with_under_four_bonds": 0.062}, "largest_force_left_ev_angstrom": 0.593, "quench_ps": 14.4, "structure_from_learned_potential": {"lattice_angstrom": [[11.361, 0.0, 0.0], [0.0, 11.361, 0.0], [0.0, 0.0, 33.102]], "sites_fractional": [["Ge", 0.0205, 0.0265, 0.4266], ["Ge", 0.2247, 0.2381, 0.4364], ["Ge", 0.034, 0.5205, 0.4228], ["Ge", 0.2435, 0.729, 0.426], ["Ge", 0.5441, 0.0103, 0.4324], ["Ge", 0.7344, 0.2334, 0.4264], ["Ge", 0.5175, 0.5321, 0.4257], ["Ge", 0.7507, 0.7033, 0.4478], ["Ge", 0.1361, 0.3692, 0.3844], ["Ge", 0.3815, 0.1247, 0.3956], ["Ge", 0.1328, 0.8806, 0.3882], ["Ge", 0.3792, 0.6289, 0.3806], ["Ge", 0.624, 0.3788, 0.3874], ["Ge", 0.8774, 0.1282, 0.3838], ["Ge", 0.6521, 0.8645, 0.3895], ["Ge", 0.8757, 0.6341, 0.3893], ["Ge", 0.0018, 0.254, 0.3426], ["Ge", 0.2587, 0.0063, 0.3462], ["Ge", 0.0028, 0.7567, 0.3453], ["Ge", 0.2532, 0.4999, 0.3418], ["Ge", 0.4959, 0.2501, 0.3464], ["Ge", 0.7504, 0.0002, 0.3431], ["Ge", 0.5091, 0.7614, 0.3436], ["Ge", 0.7526, 0.5036, 0.3452], ["Ge", 0.125, 0.125, 0.3003], ["Ge", 0.375, 0.375, 0.3003], ["Ge", 0.125, 0.625, 0.3003], ["Ge", 0.375, 0.875, 0.3003], ["Ge", 0.625, 0.125, 0.3003], ["Ge", 0.875, 0.375, 0.3003], ["Ge", 0.625, 0.625, 0.3003], ["Ge", 0.875, 0.875, 0.3003], ["Ge", 0.0, 0.0, 0.2574], ["Ge", 0.25, 0.25, 0.2574], ["Ge", 0.0, 0.5, 0.2574], ["Ge", 0.25, 0.75, 0.2574], ["Ge", 0.5, 0.0, 0.2574], ["Ge", 0.75, 0.25, 0.2574], ["Ge", 0.5, 0.5, 0.2574], ["Ge", 0.75, 0.75, 0.2574], ["Ge", 0.125, 0.375, 0.2145], ["Ge", 0.375, 0.125, 0.2145], ["Ge", 0.125, 0.875, 0.2145], ["Ge", 0.375, 0.625, 0.2145], ["Ge", 0.625, 0.375, 0.2145], ["Ge", 0.875, 0.125, 0.2145], ["Ge", 0.625, 0.875, 0.2145], ["Ge", 0.875, 0.625, 0.2145], ["Ge", 0.0, 0.25, 0.1716], ["Ge", 0.25, 0.0, 0.1716], ["Ge", 0.0, 0.75, 0.1716], ["Ge", 0.25, 0.5, 0.1716], ["Ge", 0.5, 0.25, 0.1716], ["Ge", 0.75, 0.0, 0.1716], ["Ge", 0.5, 0.75, 0.1716], ["Ge", 0.75, 0.5, 0.1716], ["Ge", 0.125, 0.125, 0.1287], ["Ge", 0.375, 0.375, 0.1287], ["Ge", 0.125, 0.625, 0.1287], ["Ge", 0.375, 0.875, 0.1287], ["Ge", 0.625, 0.125, 0.1287], ["Ge", 0.875, 0.375, 0.1287], ["Ge", 0.625, 0.625, 0.1287], ["Ge", 0.875, 0.875, 0.1287], ["Ge", 0.0045, 0.9998, 0.0857], ["Ge", 0.2504, 0.2532, 0.0818], ["Ge", 0.0015, 0.5031, 0.0861], ["Ge", 0.2522, 0.7474, 0.0869], ["Ge", 0.4983, 0.0007, 0.0831], ["Ge", 0.7519, 0.2482, 0.0863], ["Ge", 0.4972, 0.5022, 0.0859], ["Ge", 0.7464, 0.7507, 0.0859], ["Ge", 0.1264, 0.3905, 0.0401], ["Ge", 0.3794, 0.1307, 0.0371], ["Ge", 0.1244, 0.8662, 0.0443], ["Ge", 0.3681, 0.6205, 0.0431], ["Ge", 0.6259, 0.3773, 0.0461], ["Ge", 0.877, 0.1224, 0.0436], ["Ge", 0.6202, 0.8657, 0.0404], ["Ge", 0.8827, 0.6361, 0.045], ["Ge", 0.9729, 0.2794, 0.0033], ["Ge", 0.2712, 0.9666, 0.002], ["Ge", 0.9533, 0.8033, 0.0032], ["Ge", 0.2551, 0.5049, 0.9867], ["Ge", 0.5369, 0.2429, 0.9972], ["Ge", 0.733, 0.0127, 0.002], ["Ge", 0.4775, 0.7509, 0.9949], ["Ge", 0.7681, 0.491, 0.0074], ["O", 0.7809, 0.9696, 0.9548], ["O", 0.1129, 0.4264, 0.8616], ["Al", 0.4637, 0.9552, 0.6163], ["Ta", 0.3552, 0.6683, 0.9056], ["O", 0.3914, 0.4279, 0.9847], ["Ta", 0.4988, 0.3316, 0.7125], ["Ta", 0.8638, 0.9403, 0.5172], ["O", 0.1979, 0.5367, 0.7145], ["O", 0.2178, 0.418, 0.9396], ["O", 0.2277, 0.3174, 0.4815], ["Ta", 0.4963, 0.213, 0.8026], ["Ta", 0.5656, 0.7936, 0.7586], ["O", 0.2413, 0.4262, 0.7925], ["Al", 0.1548, 0.4272, 0.508], ["O", 0.8336, 0.4244, 0.5505], ["O", 0.5019, 0.9202, 0.5666], ["Ta", 0.4911, 0.9389, 0.8608], ["O", 0.6999, 0.7835, 0.57], ["O", 0.958, 0.1602, 0.7534], ["O", 0.1833, 0.0877, 0.7477], ["O", 0.3841, 0.0501, 0.8867], ["O", 0.409, 0.8184, 0.6345], ["O", 0.5238, 0.0561, 0.8208], ["O", 0.5654, 0.9469, 0.7382], ["O", 0.0777, 0.4857, 0.6367], ["O", 0.6089, 0.6576, 0.4324], ["Ta", 0.3792, 0.3506, 0.9293], ["O", 0.7562, 0.4403, 0.6531], ["O", 0.7713, 0.1489, 0.6247], ["O", 0.325, 0.201, 0.9453], ["Ta", 0.1857, 0.0594, 0.8027], ["Ta", 0.215, 0.4459, 0.6692], ["O", 0.1899, 0.6493, 0.8919], ["O", 0.0716, 0.4082, 0.5524], ["O", 0.6378, 0.1303, 0.4482], ["O", 0.4512, 0.1603, 0.7065], ["O", 0.3861, 0.8748, 0.9837], ["Ta", 0.8606, 0.47, 0.7598], ["Ta", 0.834, 0.7611, 0.5985], ["O", 0.8172, 0.5736, 0.7189], ["O", 0.5842, 0.2951, 0.8387], ["O", 0.8533, 0.3724, 0.989], ["O", 0.9045, 0.3177, 0.8798], ["O", 0.5693, 0.0002, 0.6523], ["O", 0.6344, 0.9423, 0.886], ["O", 0.7067, 0.5544, 0.9628], ["Ta", 0.99, 0.9398, 0.8563], ["O", 0.1263, 0.3175, 0.703], ["O", 0.3922, 0.8239, 0.8932], ["O", 0.5539, 0.5935, 0.6407], ["O", 0.8327, 0.3266, 0.7206], ["O", 0.1324, 0.6276, 0.4413], ["Ta", 0.4175, 0.6614, 0.6213], ["O", 0.6326, 0.2506, 0.6779], ["O", 0.7824, 0.1473, 0.819], ["O", 0.6154, 0.1978, 0.7593], ["O", 0.9138, 0.3185, 0.6187], ["Ta", 0.2199, 0.3255, 0.8349], ["O", 0.9249, 0.8213, 0.5485], ["O", 0.1969, 0.0006, 0.9555], ["O", 0.798, 0.3035, 0.4707], ["O", 0.0063, 0.5015, 0.9318], ["O", 0.9003, 0.642, 0.8771], ["O", 0.8882, 0.916, 0.6215], ["O", 0.6937, 0.4336, 0.8872], ["O", 0.3562, 0.0639, 0.6098], ["Ta", 0.3864, 0.63, 0.5074], ["O", 0.3179, 0.7456, 0.4732], ["O", 0.0173, 0.721, 0.9626], ["O", 0.2365, 0.3052, 0.6286], ["O", 0.9149, 0.6138, 0.5895], ["O", 0.2859, 0.6404, 0.9597], ["Ta", 0.2224, 0.1447, 0.6247], ["Ta", 0.6223, 0.5562, 0.9143], ["O", 0.4924, 0.827, 0.8173], ["O", 0.9505, 0.9685, 0.47], ["O", 0.3281, 0.1786, 0.8137], ["Ta", 0.0441, 0.3542, 0.9094], ["O", 0.6619, 0.6747, 0.8769], ["O", 0.0399, 0.8221, 0.8905], ["O", 0.5332, 0.7181, 0.5113], ["O", 0.0177, 0.4774, 0.7653], ["O", 0.4571, 0.5175, 0.9074], ["O", 0.2471, 0.544, 0.5161], ["Ta", 0.9146, 0.0758, 0.6117], ["O", 0.7708, 0.6989, 0.6471], ["O", 0.5133, 0.6939, 0.946], ["O", 0.2928, 0.5774, 0.6415], ["O", 0.7934, 0.3471, 0.7946], ["O", 0.9529, 0.1534, 0.6694], ["O", 0.7099, 0.9931, 0.5253], ["O", 0.8718, 0.8361, 0.8337], ["Ta", 0.857, 0.4354, 0.4972], ["O", 0.1171, 0.1293, 0.4492], ["O", 0.632, 0.1238, 0.9874], ["Ta", 0.3213, 0.7481, 0.8047], ["O", 0.2787, 0.9107, 0.8101], ["O", 0.7513, 0.8144, 0.4851], ["Ta", 0.074, 0.1686, 0.7113], ["O", 0.4432, 0.3371, 0.7655], ["Ta", 0.5928, 0.0772, 0.7005], ["O", 0.3535, 0.3394, 0.8721], ["O", 0.6165, 0.708, 0.7141], ["Ta", 0.7867, 0.6969, 0.8375], ["O", 0.7103, 0.1764, 0.8981], ["Al", 0.1633, 0.5322, 0.7655], ["Ta", 0.0347, 0.6606, 0.9108], ["O", 0.5985, 0.4656, 0.7127], ["Ta", 0.2411, 0.0908, 0.9105], ["O", 0.4553, 0.5107, 0.4747], ["Ta", 0.797, 0.1914, 0.7644], ["O", 0.7582, 0.0926, 0.7168], ["O", 0.5339, 0.3029, 0.9473], ["O", 0.1591, 0.2291, 0.8921], ["O", 0.0262, 0.2461, 0.955], ["O", 0.6906, 0.7546, 0.7925], ["Ta", 0.7981, 0.2818, 0.6632], ["O", 0.7832, 0.5686, 0.4797], ["O", 0.5114, 0.9461, 0.4795], ["O", 0.149, 0.018, 0.867], ["O", 0.0818, 0.108, 0.599], ["O", 0.3993, 0.6402, 0.5665], ["O", 0.9055, 0.0634, 0.5542], ["O", 0.3754, 0.3907, 0.6835], ["Al", 0.749, 0.0287, 0.9079], ["Ta", 0.9724, 0.4548, 0.5941], ["O", 0.1796, 0.0846, 0.6739], ["O", 0.1126, 0.2084, 0.8156], ["O", 0.3669, 0.6445, 0.8461], ["Ta", 0.6877, 0.5823, 0.6799], ["O", 0.0163, 0.4567, 0.4765], ["O", 0.8235, 0.5705, 0.8039], ["O", 0.4109, 0.7225, 0.7572], ["O", 0.0406, 0.9764, 0.8021], ["Ta", 0.5902, 0.8702, 0.524], ["O", 0.8889, 0.0314, 0.8848], ["O", 0.1862, 0.6715, 0.7874], ["Ta", 0.7508, 0.2811, 0.8594]]}, "structure_after_r2scan": {"lattice_angstrom": [[11.361, 0.0, 0.0], [0.0, 11.361, 0.0], [0.0, 0.0, 33.102]], "sites_fractional": [["Ge", 0.0155, 0.0157, 0.4247], ["Ge", 0.2165, 0.2301, 0.4376], ["Ge", 0.0299, 0.5096, 0.4213], ["Ge", 0.2397, 0.7207, 0.4253], ["Ge", 0.5446, 0.0032, 0.4301], ["Ge", 0.7366, 0.2254, 0.4285], ["Ge", 0.5141, 0.5204, 0.4237], ["Ge", 0.7556, 0.6653, 0.4519], ["Ge", 0.1356, 0.3626, 0.3838], ["Ge", 0.3785, 0.1193, 0.396], ["Ge", 0.1327, 0.8742, 0.3875], ["Ge", 0.3789, 0.6253, 0.3802], ["Ge", 0.6247, 0.3682, 0.388], ["Ge", 0.8746, 0.1232, 0.3836], ["Ge", 0.6529, 0.858, 0.3879], ["Ge", 0.8724, 0.6222, 0.39], ["Ge", 0.9996, 0.2499, 0.3421], ["Ge", 0.2561, 0.0037, 0.3456], ["Ge", 0.9989, 0.7515, 0.3457], ["Ge", 0.251, 0.4968, 0.3415], ["Ge", 0.4934, 0.2449, 0.3461], ["Ge", 0.7469, 0.9972, 0.3422], ["Ge", 0.508, 0.7597, 0.3429], ["Ge", 0.7482, 0.4982, 0.3449], ["Ge", 0.125, 0.125, 0.3003], ["Ge", 0.375, 0.375, 0.3003], ["Ge", 0.125, 0.625, 0.3003], ["Ge", 0.375, 0.875, 0.3003], ["Ge", 0.625, 0.125, 0.3003], ["Ge", 0.875, 0.375, 0.3003], ["Ge", 0.625, 0.625, 0.3003], ["Ge", 0.875, 0.875, 0.3003], ["Ge", 0.0, 0.0, 0.2574], ["Ge", 0.25, 0.25, 0.2574], ["Ge", 0.0, 0.5, 0.2574], ["Ge", 0.25, 0.75, 0.2574], ["Ge", 0.5, 0.0, 0.2574], ["Ge", 0.75, 0.25, 0.2574], ["Ge", 0.5, 0.5, 0.2574], ["Ge", 0.75, 0.75, 0.2574], ["Ge", 0.125, 0.375, 0.2145], ["Ge", 0.375, 0.125, 0.2145], ["Ge", 0.125, 0.875, 0.2145], ["Ge", 0.375, 0.625, 0.2145], ["Ge", 0.625, 0.375, 0.2145], ["Ge", 0.875, 0.125, 0.2145], ["Ge", 0.625, 0.875, 0.2145], ["Ge", 0.875, 0.625, 0.2145], ["Ge", 0.0, 0.25, 0.1716], ["Ge", 0.25, 0.0, 0.1716], ["Ge", 0.0, 0.75, 0.1716], ["Ge", 0.25, 0.5, 0.1716], ["Ge", 0.5, 0.25, 0.1716], ["Ge", 0.75, 0.0, 0.1716], ["Ge", 0.5, 0.75, 0.1716], ["Ge", 0.75, 0.5, 0.1716], ["Ge", 0.125, 0.125, 0.1287], ["Ge", 0.375, 0.375, 0.1287], ["Ge", 0.125, 0.625, 0.1287], ["Ge", 0.375, 0.875, 0.1287], ["Ge", 0.625, 0.125, 0.1287], ["Ge", 0.875, 0.375, 0.1287], ["Ge", 0.625, 0.625, 0.1287], ["Ge", 0.875, 0.875, 0.1287], ["Ge", 0.0012, 0.0006, 0.086], ["Ge", 0.2509, 0.2513, 0.0818], ["Ge", 0.0056, 0.499, 0.0857], ["Ge", 0.2556, 0.7427, 0.0865], ["Ge", 0.4988, 0.9985, 0.0829], ["Ge", 0.7522, 0.247, 0.0864], ["Ge", 0.4961, 0.5016, 0.0854], ["Ge", 0.7445, 0.7524, 0.086], ["Ge", 0.1247, 0.3828, 0.0381], ["Ge", 0.3818, 0.13, 0.0364], ["Ge", 0.132, 0.8751, 0.0458], ["Ge", 0.3647, 0.6134, 0.0405], ["Ge", 0.6222, 0.372, 0.0455], ["Ge", 0.874, 0.1194, 0.0427], ["Ge", 0.6176, 0.8622, 0.039], ["Ge", 0.8692, 0.6234, 0.0462], ["Ge", 0.9726, 0.2702, 0.0028], ["Ge", 0.2782, 0.9649, 0.0014], ["Ge", 0.9958, 0.7528, 0.0091], ["Ge", 0.2543, 0.4912, 0.9871], ["Ge", 0.5369, 0.2383, 0.9959], ["Ge", 0.729, 0.0107, 0.0025], ["Ge", 0.4763, 0.7436, 0.994], ["Ge", 0.766, 0.4768, 0.0062], ["O", 0.7816, 0.9592, 0.9564], ["O", 0.1142, 0.4059, 0.8593], ["Al", 0.4562, 0.9209, 0.6133], ["Ta", 0.3572, 0.6518, 0.9042], ["O", 0.3852, 0.4064, 0.9841], ["Ta", 0.4924, 0.3099, 0.7066], ["Ta", 0.8564, 0.9145, 0.5134], ["O", 0.1801, 0.5064, 0.7091], ["O", 0.2159, 0.4002, 0.9377], ["O", 0.2111, 0.3049, 0.4838], ["Ta", 0.4952, 0.1892, 0.7997], ["Ta", 0.5697, 0.7766, 0.7583], ["O", 0.2416, 0.3989, 0.7883], ["Al", 0.1301, 0.4168, 0.507], ["O", 0.7925, 0.3922, 0.5559], ["O", 0.4957, 0.8996, 0.563], ["Ta", 0.4923, 0.9215, 0.8597], ["O", 0.6915, 0.7643, 0.5666], ["O", 0.9499, 0.127, 0.7518], ["O", 0.1778, 0.0546, 0.7479], ["O", 0.3823, 0.0315, 0.8835], ["O", 0.4048, 0.7808, 0.629], ["O", 0.5256, 0.0336, 0.8182], ["O", 0.5764, 0.9251, 0.7339], ["O", 0.0545, 0.4387, 0.6318], ["O", 0.6126, 0.6373, 0.4341], ["Ta", 0.3758, 0.3358, 0.9276], ["O", 0.7898, 0.4093, 0.645], ["O", 0.7619, 0.1023, 0.6265], ["O", 0.3327, 0.1821, 0.943], ["Ta", 0.1805, 0.0328, 0.8033], ["Ta", 0.1983, 0.4157, 0.6635], ["O", 0.1885, 0.6474, 0.8863], ["O", 0.0086, 0.3966, 0.5433], ["O", 0.636, 0.1218, 0.4481], ["O", 0.4494, 0.1379, 0.7021], ["O", 0.3831, 0.8656, 0.9813], ["Ta", 0.861, 0.4498, 0.7574], ["Ta", 0.8263, 0.74, 0.5942], ["O", 0.8216, 0.5465, 0.7139], ["O", 0.5824, 0.2728, 0.8353], ["O", 0.8554, 0.3641, 0.9871], ["O", 0.9037, 0.2982, 0.8778], ["O", 0.5585, 0.9703, 0.6497], ["O", 0.6328, 0.9287, 0.8867], ["O", 0.7092, 0.5391, 0.9605], ["Ta", 0.9834, 0.9242, 0.8598], ["O", 0.1206, 0.2846, 0.7008], ["O", 0.3936, 0.8067, 0.8913], ["O", 0.5501, 0.5608, 0.6398], ["O", 0.8321, 0.304, 0.7186], ["O", 0.1232, 0.6237, 0.4375], ["Ta", 0.4122, 0.6221, 0.6186], ["O", 0.6256, 0.2305, 0.6713], ["O", 0.7818, 0.1304, 0.8177], ["O", 0.6156, 0.1607, 0.7566], ["O", 0.906, 0.2532, 0.613], ["Ta", 0.2199, 0.3043, 0.8326], ["O", 0.918, 0.7942, 0.545], ["O", 0.1952, 0.9913, 0.9559], ["O", 0.8039, 0.2882, 0.4733], ["O", 0.002, 0.4855, 0.9283], ["O", 0.9153, 0.6206, 0.8703], ["O", 0.8889, 0.8873, 0.6183], ["O", 0.6916, 0.4154, 0.8842], ["O", 0.3482, 0.0289, 0.6083], ["Ta", 0.373, 0.6058, 0.5058], ["O", 0.3047, 0.7277, 0.4744], ["O", 0.0401, 0.6881, 0.9646], ["O", 0.2312, 0.2737, 0.6265], ["O", 0.8955, 0.5866, 0.5881], ["O", 0.2801, 0.62, 0.9554], ["Ta", 0.2177, 0.1117, 0.6238], ["Ta", 0.6227, 0.5356, 0.9129], ["O", 0.4946, 0.8075, 0.8157], ["O", 0.945, 0.9515, 0.4674], ["O", 0.3284, 0.1573, 0.8113], ["Ta", 0.0432, 0.3377, 0.9079], ["O", 0.6684, 0.6551, 0.8761], ["O", 0.0153, 0.8097, 0.8985], ["O", 0.5172, 0.7009, 0.5082], ["O", 0.017, 0.4566, 0.7654], ["O", 0.4564, 0.5014, 0.9062], ["O", 0.2293, 0.5269, 0.5177], ["Ta", 0.9111, 0.0493, 0.608], ["O", 0.7617, 0.6767, 0.6441], ["O", 0.5095, 0.6791, 0.9452], ["O", 0.277, 0.5428, 0.6351], ["O", 0.7897, 0.3272, 0.7917], ["O", 0.9517, 0.1185, 0.6687], ["O", 0.7041, 0.9716, 0.5209], ["O", 0.8655, 0.822, 0.8366], ["Ta", 0.8604, 0.4105, 0.5057], ["O", 0.1076, 0.1212, 0.4477], ["O", 0.6295, 0.1181, 0.984], ["Ta", 0.3246, 0.7244, 0.803], ["O", 0.2767, 0.8851, 0.809], ["O", 0.7462, 0.7903, 0.4834], ["Ta", 0.0713, 0.1355, 0.7108], ["O", 0.4502, 0.3129, 0.7608], ["Ta", 0.591, 0.0557, 0.6957], ["O", 0.3517, 0.3224, 0.8698], ["O", 0.6206, 0.6802, 0.7139], ["Ta", 0.7901, 0.6765, 0.8363], ["O", 0.7052, 0.1624, 0.8974], ["Al", 0.1637, 0.506, 0.7615], ["Ta", 0.04, 0.6438, 0.9087], ["O", 0.6046, 0.4351, 0.706], ["Ta", 0.242, 0.0739, 0.9098], ["O", 0.4376, 0.4935, 0.4707], ["Ta", 0.7932, 0.1739, 0.7623], ["O", 0.7588, 0.0918, 0.7073], ["O", 0.535, 0.3005, 0.9458], ["O", 0.1586, 0.209, 0.891], ["O", 0.025, 0.2342, 0.9542], ["O", 0.6973, 0.7431, 0.791], ["Ta", 0.7973, 0.2355, 0.6626], ["O", 0.7867, 0.5444, 0.4865], ["O", 0.5061, 0.9305, 0.4758], ["O", 0.1473, 0.9919, 0.8683], ["O", 0.0811, 0.0693, 0.5972], ["O", 0.4076, 0.5963, 0.5642], ["O", 0.898, 0.0369, 0.5516], ["O", 0.3653, 0.3702, 0.6808], ["Al", 0.7453, 0.0163, 0.9094], ["Ta", 0.9147, 0.4201, 0.6], ["O", 0.1773, 0.0531, 0.6734], ["O", 0.1119, 0.1845, 0.8149], ["O", 0.3712, 0.6231, 0.845], ["Ta", 0.6855, 0.5665, 0.6789], ["O", 0.0087, 0.4483, 0.4722], ["O", 0.8157, 0.5523, 0.7997], ["O", 0.4173, 0.7018, 0.7557], ["O", 0.0357, 0.9528, 0.8045], ["Ta", 0.5813, 0.8505, 0.5197], ["O", 0.8842, 0.0236, 0.8852], ["O", 0.1951, 0.6438, 0.783], ["Ta", 0.7498, 0.261, 0.8576]]}, "definitions": "The barrier for holes is the channel's valence edge less the insulator's, and that for electrons is the insulator's conduction edge less the channel's. By our own rule, the glass's valence edge passes over one filled level for every 20 anions, which in oxides usually puts it 0.2 to 0.7 eV under the highest, and with nitrogen can put it further. Its conduction edge passes over up to as many empty levels that are spread over fewer than ten atoms.", "run_times": ["r²SCAN and HSE06 on the channel's crystal in our DFT code (8 atoms): 44 s on 16 vCPUs (Intel Xeon).", "melt, quench and vibrations of the glass with PET-MAD, 6 runs (102 atoms): 797 to 1,451 s each on 4 vCPUs (AMD EPYC, Intel Xeon).", "r²SCAN relaxation of the glass in our DFT code, 6 runs (102 atoms): 92 to 294 s each on 16 vCPUs (AMD EPYC).", "levels of the glass in our DFT code, once with HSE06 and twice with dielectric-dependent PBE0, 6 runs (102 atoms): 207 to 438 s each on 16 vCPUs (AMD EPYC, Intel Xeon).", "melt and quench of the insulator on the channel with PET-MAD, 10 runs (226 atoms): 741 to 2,084 s each on 16 vCPUs (AMD EPYC, Intel Xeon).", "r²SCAN relaxation of the stack in our DFT code, 10 runs (226 atoms): 244 to 686 s each on 16 vCPUs (AMD EPYC, Intel Xeon)."]}